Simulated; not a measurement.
{"formula": "Ca3Rh2Zn4", "space_group": "C2/m", "property": "electric field gradients and quadrupole couplings", "method": {"name": "r²SCAN", "program": "dft", "known_error": "In our tests on 74 crystals, 83 quadrupole couplings of various elements lay typically 10% from the measured ones, and within 25% four times in five, though small ones can be far off."}, "notes": ["The gradients are for atoms at rest. Vzz is the tensor's principal value of largest size. A coupling is the size of eQVzz/h, for the isotope's tabulated quadrupole moment Q (Stone, IAEA, INDC(NDS)-0833, 2021). A site's number counts its element's sites in the structure's order."], "caution": "Some of these results are doubtful; see the notes after them.", "structure": {"cell": {"a": 10.19, "b": 4.511, "c": 8.372, "beta": 107.97}, "sites": [["Ca", "2a", 0, 0, 0], ["Ca", "4i", 0.365, 0, 0.3116], ["Rh", "4i", 0.3251, 0, 0.6521], ["Zn", "4i", 0.0971, 0, 0.4107], ["Zn", "4i", 0.2833, 0, 0.9262]], "relaxed_in": "r²SCAN", "starting_structure": "a calculated one from the Alexandria database"}, "values": {"sites": {"Ca1": {"Vzz_1e21_V_per_m2": 1.23, "asymmetry": 0.31, "isotope": "43Ca", "quadrupole_coupling_size_MHz": 1.22, "highest_NQR_line_MHz": 0.258}, "Ca2": {"Vzz_1e21_V_per_m2": -1.78, "asymmetry": 0.3, "isotope": "43Ca", "quadrupole_coupling_size_MHz": 1.75, "highest_NQR_line_MHz": 0.372}, "Rh": {"Vzz_1e21_V_per_m2": 4.46, "asymmetry": 0.02}, "Zn1": {"Vzz_1e21_V_per_m2": -4.5, "asymmetry": 0.48, "Vzz_axis": "along b", "isotope": "67Zn", "quadrupole_coupling_size_MHz": 13.3, "highest_NQR_line_MHz": 3.82}, "Zn2": {"Vzz_1e21_V_per_m2": 7.63, "asymmetry": 0.75, "Vzz_axis": "at 80° to its shortest bond (to Rh)", "isotope": "67Zn", "quadrupole_coupling_size_MHz": 22.5, "highest_NQR_line_MHz": 6.21}}}, "ground_state": {"method": "r²SCAN", "program": "dft", "energy_above_hull_meV_per_atom": 70, "magnetic_order": "none"}, "notes_on_the_results": {"notes": ["At Ca1, Ca2 and Rh, a coarser mesh of k-points may change the gradient by up to a quarter, or by 0.04 × 10²¹ V/m² where it is small."]}, "run_times": {"this_property": ["r²SCAN single point with electric field gradients, 2 runs (9 atoms): 20 s (1,152 k-points) and 37 s (2,304 k-points) on 16 vCPUs (AMD EPYC)."]}}